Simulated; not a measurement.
{"material": "ReO₃ on AlGaN₂(000-1)", "family": "contacts to nitride semiconductors", "design": {"semiconductor": "AlGaN2", "face": "(000-1)", "contact": "ReO3"}, "name": "ReO₃ on AlGaN₂(000-1)", "semiconductor": "AlGaN2", "semiconductor_face": "(000-1)", "contact": "ReO3", "contact_structure": "relaxed from COD 1010031", "contact_space_group": "Pm-3m", "spin": "none, so any magnetic order is left out", "terminating_element": null, "segregated_element": null, "method": "Periodic cells of alternating semiconductor and contact, each with two interfaces and its own orientation of the contact, which takes the strain. The learned potential PET-MAD chose each cell's endings and arrangement. Our DFT code then relaxed all but the semiconductor's middle in r²SCAN (PAW, 480 eV). A barrier joins r²SCAN's Fermi level to the bulk's HSE06 band edges through the electrostatic potential in that middle, with spin–orbit coupling in the valence edge. It is the named face's, and the interface energy is the mean of that face's and the opposite one's. The interface energy is against the bulk semiconductor and the strained contact, whose strain energy is the learned potential's, at the chemical potentials given, which are in the middle of any range that is left free, and against the pure element for any added atoms. That with no reservoir has each cell at the potentials that favour it least, of those that the two crystals allow with the difference between the two mixed elements held as given. A relaxation has settled once its forces are under 0.12 eV/Å and the next step promises under 0.03 eV, or once they are under 0.35 eV/Å and two steps have gained under 0.03 eV.", "check_against_measurements": {"summary": "This method failed its comparison with measurements on such contacts. Against published electron barriers of 13 contacts on GaN and AlN, it was 1.16 eV off (root mean square), though studies of n-type and p-type layers differ by more than that among themselves. Within one study, the difference between two contacts was 1.00 eV off, which is worse than the 0.42 eV of predicting none. AlGaN₂, BN, most compounds and interface energies are unchecked. That comparison came before the search was made to favour stoichiometric faces, and a rerun of most of its cases was still worse than predicting none. The calculated gaps of GaN and AlN are 3.15 and 5.61 eV, against a measured 3.43 (Liu et al., MRS Proceedings) and 6.02 (Physical Review B 82, 075208, 2010). So these values are this method's, and aren't known to be a real contact's.", "properties": {}}, "notes": ["across this face the ordered alloy is a stack of pure planes, and each face is tried with only three of its four endings, so which parent compound's layer the contact meets, and a surplus of up to a plane, needn't be a preference", "on this polar face the barrier is rough, as the potential's slope in the semiconductor's middle is followed in a straight line to the face", "every interface is clean and at 0 K; the search lets the outer 3 to 4 Å of each crystal mix, which for a reactive metal can take up most or all of the contact, as that may be only 11 Å thick", "the search is short and can miss the lowest arrangement, and the barriers have no image lowering or band bending", "the k-mesh is shifted to leave out the zone's centre, so states at a band's very edge aren't sampled; a negative barrier means that the Fermi level lies in the band, and its size is rough", "VASP supplied the band edges' small steps from the k-mesh to the true extrema, and the spin–orbit shift", "the two mixed elements' chemical potentials differ as the energies of formation of AlN and GaN do, or as nearly as the contact allows", "in choosing the cells, any more or less N than a stoichiometric face has was priced at whichever end of the semiconductor's range of chemical potentials favours it least", "AlGaN₂ is an ordered crystal, which stands for the alloy with equal parts", "the search could add or remove outer atoms, so the element that meets the contact needn't be the one that usually ends this face"], "caution": "Some of these results are doubtful; see the notes after them.", "electron_barrier_eV": 3.04, "hole_barrier_eV": 1.15, "hse06_band_gap_eV": 4.18, "interface_energy_J_per_m2": -3.3, "interface_energy_with_no_reservoir_J_per_m2": -0.25, "values_are": "means over the cells", "cells_without_a_result": 0, "barrier_standard_error_eV": 0.27, "barrier_standard_error_is": "from the 0.27 eV by which such a contact's cells usually scatter", "chemical_potentials_against_the_elements_eV": {"Al": -2.6, "Ga": -0.65, "N": -0.65, "Re": -3.53, "O": -1.18}, "cells": [{"contact_face": "(100)", "contact_strains_percent": [2.9, -1.0], "area_angstrom2": 42.8, "formula": "Al27Ga20N40O34Re8", "electron_barrier_eV": 3.04, "hole_barrier_eV": 1.15, "interface_energy_J_per_m2": -3.3, "rough_electron_barrier_at_the_opposite_face_eV": 2.14, "k_mesh": [6, 4, 1], "largest_force_eV_per_angstrom": 0.071, "relaxation_settled": true, "thickest_mixed_layer_angstrom": 1.1, "contact_atoms": 42, "contact_atoms_over_3.6_angstrom_from_the_semiconductors": 18, "structure_from_the_learned_potential": {"lattice_angstrom": [[4.718, 2.724, 0.0], [-6.291, 5.448, 0.0], [-0.961, 0.408, 34.866]], "species": ["O", "O", "O", "O", "O", "Re", "Re", "Al", "O", "O", "O", "O", "O", "Al", "Al", "Al", "Al", "Al", "N", "N", "N", "N", "N", "Ga", "Ga", "Ga", "Ga", "Ga", "N", "N", "N", "N", "N", "Al", "Al", "Al", "Al", "Al", "N", "N", "N", "N", "N", "Ga", "Ga", "Ga", "Ga", "Ga", "N", "N", "N", "N", "N", "Al", "Al", "Al", "Al", "Al", "N", "N", "N", "N", "N", "Ga", "Ga", "Ga", "Ga", "Ga", "N", "N", "N", "N", "N", "Al", "Al", "Al", "Al", "Al", "N", "N", "N", "N", "N", "Ga", "Ga", "Ga", "Ga", "Ga", "N", "N", "N", "N", "N", "Al", "Al", "Al", "O", "O", "O", "O", "O", "O", "Al", "Al", "Al", "O", "O", "O", "O", "O", "O", "Re", "Re", "Re", "O", "O", "O", "O", "O", "O", "O", "O", "O", "Re", "Re", "Re", "O", "O", "O"], "cartesian_positions_angstrom": [[-2.217, 4.561, -14.484], [-0.025, 1.042, -14.446], [1.838, 4.544, -14.414], [2.655, 1.851, -14.254], [-4.638, 4.595, -14.076], [-3.147, 3.474, -13.356], [-4.738, 6.258, -13.35], [3.097, 3.537, -13.274], [-1.747, 2.5, -12.325], [0.285, 5.525, -12.257], [-3.42, 5.3, -12.187], [1.872, 2.545, -12.183], [-0.021, 0.437, -12.17], [-1.582, 2.694, -10.507], [0.017, 5.451, -10.485], [1.592, 2.703, -10.436], [-0.005, 0.046, -10.415], [-3.17, 5.442, -10.414], [-0.01, 3.622, -9.969], [-1.571, 6.364, -9.968], [-3.127, 3.624, -9.895], [3.134, 3.638, -9.857], [1.573, 0.905, -9.835], [-0.006, 3.627, -7.967], [-1.569, 6.357, -7.956], [-3.135, 3.625, -7.936], [3.14, 3.637, -7.913], [1.573, 0.908, -7.898], [-0.002, 5.443, -7.3], [1.56, 2.733, -7.27], [4.712, 2.712, -7.271], [-1.565, 2.729, -7.27], [-3.133, 5.445, -7.279], [-3.14, 5.446, -5.381], [-1.569, 2.727, -5.376], [0.0, 5.446, -5.39], [-0.001, -0.006, -5.375], [1.569, 2.728, -5.376], [-4.717, 6.355, -4.814], [-3.148, 3.629, -4.814], [-1.57, 6.352, -4.81], [3.146, 3.631, -4.81], [-0.001, 3.635, -4.807], [-4.718, 6.356, -2.846], [-3.145, 3.632, -2.846], [-1.573, 6.356, -2.846], [3.145, 3.632, -2.846], [0.0, 3.632, -2.846], [-3.145, 5.448, -2.178], [-1.573, 2.724, -2.178], [0.0, 5.448, -2.178], [0.0, 0.0, -2.178], [1.573, 2.724, -2.178], [-3.145, 5.448, -0.286], [-1.573, 2.724, -0.286], [0.0, 5.448, -0.286], [0.0, 0.0, -0.286], [1.573, 2.724, -0.286], [-4.718, 6.356, 0.286], [-3.145, 3.632, 0.286], [-1.573, 6.356, 0.286], [3.145, 3.632, 0.286], [0.0, 3.632, 0.286], [-4.718, 6.356, 2.252], [-3.145, 3.632, 2.252], [-1.573, 6.356, 2.252], [3.145, 3.632, 2.252], [0.0, 3.632, 2.252], [-3.145, 5.448, 2.919], [-1.573, 2.724, 2.919], [0.0, 5.448, 2.919], [0.0, 0.0, 2.919], [1.573, 2.724, 2.919], [-3.148, 5.44, 4.796], [-1.539, 2.709, 4.82], [-0.014, 5.44, 4.82], [-0.018, -0.006, 4.81], [1.577, 2.762, 4.831], [-4.732, 6.374, 5.305], [-3.127, 3.603, 5.312], [-1.596, 6.353, 5.371], [3.166, 3.633, 5.471], [-0.0, 3.643, 5.458], [1.55, 0.961, 7.205], [-3.101, 3.557, 7.227], [-1.668, 6.305, 7.35], [-0.002, 3.728, 7.49], [3.238, 3.623, 7.51], [-3.252, 5.36, 7.874], [1.59, 2.713, 8.03], [-0.016, 5.598, 8.014], [-6.156, 5.378, 8.1], [-1.588, 2.755, 8.14], [-4.562, 4.656, 9.121], [1.578, 2.387, 9.868], [-1.714, 2.808, 10.06], [-4.238, 6.144, 10.303], [-0.039, 2.177, 10.48], [-3.616, 3.668, 10.447], [2.593, 3.666, 10.558], [-1.356, 4.466, 10.784], [-1.552, 6.95, 11.081], [-2.834, 5.454, 11.172], [-0.447, 0.557, 11.182], [-0.211, 5.664, 11.398], [-3.219, 5.464, 12.876], [0.458, 5.042, 12.858], [-0.475, 0.964, 12.86], [-5.001, 6.077, 14.755], [-1.348, 5.17, 14.731], [2.329, 4.273, 14.651], [-0.548, 1.08, 14.673], [-3.178, 5.619, 14.736], [0.491, 4.73, 14.691], [-0.022, 2.91, 14.586], [-2.658, 7.432, 14.683], [-3.692, 3.816, 14.901], [-0.54, 1.083, 16.565], [-3.118, 5.753, 16.612], [0.442, 4.601, 16.549], [-5.002, 6.08, 18.471], [-1.303, 5.188, 18.518], [2.325, 4.25, 18.338], [-0.562, 1.102, 18.414], [-3.151, 5.619, 18.446], [0.52, 4.73, 18.385], [-0.018, 2.917, 18.489], [-2.639, 7.442, 18.593], [-3.69, 3.797, 18.253]]}, "structure_relaxed_in_r2scan": {"lattice_angstrom": [[4.718, 2.724, 0.0], [-6.291, 5.448, 0.0], [-0.98, 0.364, 34.857]], "species": ["O", "O", "O", "O", "O", "Re", "Re", "Al", "O", "O", "O", "O", "O", "Al", "Al", "Al", "Al", "Al", "N", "N", "N", "N", "N", "Ga", "Ga", "Ga", "Ga", "Ga", "N", "N", "N", "N", "N", "Al", "Al", "Al", "Al", "Al", "N", "N", "N", "N", "N", "Ga", "Ga", "Ga", "Ga", "Ga", "N", "N", "N", "N", "N", "Al", "Al", "Al", "Al", "Al", "N", "N", "N", "N", "N", "Ga", "Ga", "Ga", "Ga", "Ga", "N", "N", "N", "N", "N", "Al", "Al", "Al", "Al", "Al", "N", "N", "N", "N", "N", "Ga", "Ga", "Ga", "Ga", "Ga", "N", "N", "N", "N", "N", "Al", "Al", "Al", "O", "O", "O", "O", "O", "O", "Al", "Al", "Al", "O", "O", "O", "O", "O", "O", "Re", "Re", "Re", "O", "O", "O", "O", "O", "O", "O", "O", "O", "Re", "Re", "Re", "O", "O", "O"], "cartesian_positions_angstrom": [[-2.172, 4.562, -14.425], [-0.018, 1.096, -14.424], [1.852, 4.554, -14.397], [2.699, 1.845, -14.212], [-4.599, 4.651, -14.061], [-3.114, 3.491, -13.341], [-4.772, 6.285, -13.35], [3.083, 3.537, -13.29], [-1.755, 2.474, -12.309], [0.273, 5.545, -12.278], [-3.455, 5.318, -12.187], [1.838, 2.533, -12.184], [-0.032, 0.421, -12.167], [-1.582, 2.689, -10.508], [0.018, 5.455, -10.512], [1.588, 2.699, -10.436], [-0.006, 0.039, -10.42], [-3.174, 5.442, -10.427], [-0.011, 3.625, -9.971], [-1.572, 6.361, -9.965], [-3.127, 3.622, -9.894], [3.132, 3.633, -9.853], [1.569, 0.903, -9.83], [-0.008, 3.629, -7.969], [-1.57, 6.354, -7.958], [-3.136, 3.624, -7.939], [3.139, 3.635, -7.91], [1.571, 0.906, -7.894], [-0.001, 5.443, -7.298], [1.558, 2.732, -7.269], [4.712, 2.71, -7.269], [-1.565, 2.728, -7.27], [-3.133, 5.443, -7.278], [-3.14, 5.445, -5.38], [-1.57, 2.726, -5.377], [-0.001, 5.445, -5.39], [-0.002, -0.007, -5.374], [1.566, 2.728, -5.375], [-4.717, 6.354, -4.814], [-3.148, 3.629, -4.814], [-1.57, 6.351, -4.809], [3.145, 3.632, -4.811], [-0.002, 3.635, -4.807], [-4.718, 6.356, -2.846], [-3.145, 3.632, -2.846], [-1.573, 6.356, -2.846], [3.145, 3.632, -2.846], [0.0, 3.632, -2.846], [-3.145, 5.448, -2.178], [-1.573, 2.724, -2.178], [0.0, 5.448, -2.178], [0.0, 0.0, -2.178], [1.573, 2.724, -2.178], [-3.145, 5.448, -0.286], [-1.573, 2.724, -0.286], [0.0, 5.448, -0.286], [0.0, 0.0, -0.286], [1.573, 2.724, -0.286], [-4.718, 6.356, 0.286], [-3.145, 3.632, 0.286], [-1.573, 6.356, 0.286], [3.145, 3.632, 0.286], [0.0, 3.632, 0.286], [-4.718, 6.356, 2.252], [-3.145, 3.632, 2.252], [-1.573, 6.356, 2.252], [3.145, 3.632, 2.252], [0.0, 3.632, 2.252], [-3.145, 5.448, 2.919], [-1.573, 2.724, 2.919], [0.0, 5.448, 2.919], [0.0, 0.0, 2.919], [1.573, 2.724, 2.919], [-3.148, 5.44, 4.797], [-1.539, 2.71, 4.823], [-0.015, 5.44, 4.822], [-0.019, -0.006, 4.812], [1.577, 2.762, 4.833], [-4.732, 6.374, 5.304], [-3.128, 3.604, 5.311], [-1.596, 6.354, 5.37], [3.166, 3.634, 5.468], [-0.0, 3.645, 5.459], [1.552, 0.961, 7.207], [-3.098, 3.559, 7.23], [-1.667, 6.304, 7.347], [0.0, 3.73, 7.493], [3.24, 3.623, 7.507], [-3.25, 5.361, 7.88], [1.594, 2.715, 8.026], [-0.012, 5.601, 8.017], [-6.155, 5.377, 8.094], [-1.582, 2.754, 8.132], [-4.57, 4.652, 9.114], [1.587, 2.389, 9.865], [-1.696, 2.804, 10.048], [-4.244, 6.142, 10.299], [-0.029, 2.184, 10.474], [-3.624, 3.68, 10.448], [2.6, 3.672, 10.544], [-1.356, 4.464, 10.768], [-1.562, 6.946, 11.073], [-2.842, 5.437, 11.155], [-0.438, 0.56, 11.159], [-0.224, 5.669, 11.383], [-3.195, 5.458, 12.874], [0.424, 5.04, 12.856], [-0.466, 0.949, 12.843], [-5.0, 6.074, 14.742], [-1.349, 5.161, 14.757], [2.326, 4.263, 14.635], [-0.545, 1.071, 14.659], [-3.174, 5.611, 14.73], [0.491, 4.719, 14.686], [-0.022, 2.908, 14.578], [-2.658, 7.423, 14.685], [-3.691, 3.811, 14.88], [-0.544, 1.082, 16.534], [-3.143, 5.737, 16.602], [0.453, 4.605, 16.54], [-5.016, 6.086, 18.471], [-1.318, 5.185, 18.505], [2.32, 4.259, 18.325], [-0.574, 1.107, 18.382], [-3.166, 5.624, 18.435], [0.504, 4.73, 18.382], [-0.026, 2.922, 18.47], [-2.651, 7.442, 18.569], [-3.709, 3.804, 18.282]]}}], "notes_on_the_results": {"notes": ["a negative interface energy may mean that the two crystals gain by reacting, or may come from where a free chemical potential was put in its range. The barrier is that of the arrangements found, and another search could give a different one", "the search could add or remove atoms at the chemical potentials given, as if from a reservoir, and the interface energy includes what that gained; had the two crystals been their only source, with pure elements left over or the alloy's proportions shifted, the same cells would give −0.25 J/m², or less if those elements reacted in turn"]}, "run_times": ["structure search with the learned potential PET-MAD, 2 runs (78 to 129 atoms): 649 to 880 s each on 16 vCPUs (AMD EPYC).", "r²SCAN relaxation in our DFT code (129 atoms): 168 s on 16 vCPUs (AMD EPYC).", "r²SCAN single point in our DFT code (129 atoms): 242 s on 16 vCPUs (AMD EPYC)."]}